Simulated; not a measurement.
{"formula": "CuAg3Zn12", "space_group": "P4/mmm", "property": "orbital make-up of the electronic states", "method": {"name": "r²SCAN, with Löwdin's projections of the states", "program": "our DFT code", "known_error": "In our tests on 61 crystals, our DFT code and VASP agreed within 0.05 eV on a centre and 1 point on a share nine times in ten, but another choice of orbitals often changes a share by 10 to 60% of itself, and typically moves a centre by 0.1 eV, or by 0.3 for an early metal's d and 0.7 for a metal's p."}, "notes": ["Our DFT code projects the states on free atoms' orbitals, made orthogonal by Löwdin's method, and our own script averages over energy, so counts and shares are approximate.", "A shell's centre is the mean energy of the middle 80% of its filled states, over all its element's atoms, and its marks are the means around their 10% and 90% points. Its count includes its share of the bonds, so a formally empty shell has one too.", "In our tests against measurement (in arXiv:1505.05245 and arXiv:2007.11150), r²SCAN put the d states of Zn and Cd 1.6 to 3.2 eV too high.", "Energies are from the Fermi level, and states are counted down to −12 eV, or −17 for Zn 3d. A shell may have gaps between its marks, so its centre is a mean and needn't be a level. Weight in a distant band can pull a mark far out, and the centre too.", "Densities of states are of both spins, and are converged to about 5%, except beside narrow peaks and in dips. Those at the Fermi level are averaged over about 0.1 eV, so beside a steep edge they take in its tail."], "caution": "Some of these results are doubtful; see the notes after them.", "structure": {"cell": {"a": 3.865, "c": 15.377}, "sites": [["Cu", "1a", 0, 0, 0], ["Ag", "1b", 0, 0, 0.5], ["Ag", "2g", 0, 0, 0.2438], ["Zn", "1c", 0.5, 0.5, 0], ["Zn", "1d", 0.5, 0.5, 0.5], ["Zn", "2h", 0.5, 0.5, 0.2451], ["Zn", "4i", 0, 0.5, 0.1152], ["Zn", "4i", 0, 0.5, 0.3722]], "relaxed_in": "r²SCAN", "starting_structure": "a calculated one from the Alexandria database"}, "values": {"filled_shells": {"Cu 3d": {"electrons_per_atom": 9.8, "centre_eV": -3.66, "lower_mark_eV": -4.5, "upper_mark_eV": -2.8}, "Ag 4d": {"electrons_per_atom": 9.8, "centre_eV": -5.88, "lower_mark_eV": -7.5, "upper_mark_eV": -4.9}, "Zn 3d": {"electrons_per_atom": 10.0, "centre_eV": -8.08, "lower_mark_eV": -8.7, "upper_mark_eV": -7.4}}, "states_at_the_fermi_level_per_eV_per_atom": 0.25, "mean_states_per_eV_per_atom_in_ranges_from_the_fermi_level": {"−1.5 to 0 eV": 0.24, "−0.3 to 0 eV": 0.24, "0 to 0.3 eV": 0.26, "0 to 1.5 eV": 0.28}, "shares_at_the_fermi_level_percent": {"Ag 4d": 4, "Cu 3d": 2, "Zn 3d": 2, "the rest": 93}, "states_at_the_fermi_level_per_eV_per_atom_of_its_element": {"Cu 3d": 0.075, "Ag 4d": 0.05, "Zn 3d": 0.006}}, "ground_state": {"method": "r²SCAN", "program": "our DFT code", "energy_above_hull_meV_per_atom": 45, "magnetic_order": "none"}, "notes_on_the_results": {"notes": ["Within 1.5 eV of the Fermi level the density of states, per eV and atom and averaged over about 0.1 eV, is highest (0.30) at +1.05 eV. Within 1.5 eV of the Fermi level it is lowest (0.20) at −0.60 eV.", "The rest of the states lies in shells that aren't named, such as most elements' outer s, or in no orbital, as between the atoms. At the Fermi level it is so large that the named shells are a poor description. Most metals' empty p shells aren't projected on, so their neighbours' counts and shares take in part of that weight."]}, "run_times": {"this_property": ["Our DFT code, r²SCAN single point with density of states (16 atoms, 243 k-points, 1,445-point k-mesh for the density of states): 40 s on 16 vCPUs (Intel Xeon)."]}}